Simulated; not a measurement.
{"material": "amorphous SiO₂/largely crystalline HfO₂ with an oxide layer of 75% Yb and 25% Be", "family": "dipole layers between amorphous silica and largely crystalline hafnia", "design": {"dopant": "Be", "codopant": "Yb", "share": 75}, "added_cations_1e14_per_cm2": {"Be": 1.81, "Yb": 5.44}, "method": "Learned potentials made this structure. NEP89 quenched the two films, and PET-MAD relaxed them, and then, with every mass set to 25 u, melted the middle of the stack at 5000 K, held it at 3200 K for 4.5 ps, cooled it to 1400 K in 9 ps and then to 100 K, and relaxed it. r²SCAN in VASP at 420 eV (PAW, Γ point, dipole correction) then relaxed it for up to 12 steps, towards 0.12 eV/Å. Atoms tagged 0 stayed where the potentials put them, and those tagged 2 moved as one body. A threshold shift is the vacuum step of a blank, which is the same stack with a layer of HfO₂, less this stack's. The learned potential is poor for open 4f shells, so it melted Lu in place of Yb, and only the DFT relaxation tells the two apart. There Yb is trivalent, with its 4f electrons held in the core, so their levels are left out of the gap. Our DFT code has no PAW file of Eu, Gd or Yb with 4f in the core, so VASP calculated these cells. The undoped ones are our DFT code's.", "check_against_measurements": "This method missed its check: for six elements, differences between mean shifts were 0.32 V off, where 0.25 was allowed and predicting no change gives 0.44. That supports a large change's direction, and not its size. The other quantities are unchecked. No measured shift was compared for Be. No measured shift was compared for Yb.", "limits": "There is no silicon channel, gate metal or fixed charge, and the layer was put at the interface by hand. The potentials have no explicit long-range electrostatics. PET-MAD's energies favour large dipoles more than r²SCAN's do, so it probably exaggerates differences between layers. The slab's free faces can set its gap. The melt's height is fixed by an assumed volume for each oxide, which the added thickness mostly repeats.", "note": "This is one small glass. Its step scatters from glass to glass by 0.6 to 1.2 V, depending on the layer, so only the mean of many is a prediction. A state's shares are of its weight inside VASP's PAW spheres, and another division would give other shares.", "zero_of_the_shifts": "The blank only adds HfO₂ to HfO₂, which should shift nothing, yet its vacuum step lies 0.26 ± 0.05 V from that of the stack with no layer, for an unknown cause. So the zero of these shifts is unsure by about that much, and those from the blank were mostly more negative than the measured ones.", "threshold_shift_of_all_cells_V": {"mean": -0.31, "standard_error": 0.082, "cells": 125, "mean_from_the_stack_with_no_layer": -0.051}, "r2SCAN": {"vacuum_step_hafnia_less_silica_eV": -1.395, "slab_gap_eV": 3.962, "highest_filled_state_shares": {"O": 0.85, "Si": 0.0, "Hf": 0.06, "Be": 0.0, "Yb": 0.09}, "lowest_empty_state_shares": {"O": 0.13, "Si": 0.0, "Hf": 0.86, "Be": 0.0, "Yb": 0.0}, "threshold_shift_V": 0.445, "largest_force_left_eV_per_angstrom": 0.202, "dopants": {"Be": {"effective_coordination_number": 2.94, "oxygen_bond_angstrom": 1.546, "share_of_its_oxygens_on_Si": 0.33, "share_of_its_oxygens_on_Hf": 0.83}, "Yb": {"effective_coordination_number": 4.97, "oxygen_bond_angstrom": 2.195, "share_of_its_oxygens_on_Si": 0.25, "share_of_its_oxygens_on_Hf": 0.71}}, "Si_O_Si_bridges": 44, "oxygens_on_one_Si": 8, "O_O_bonds": 0}, "structure_from_the_learned_potentials": {"cell_angstrom": [10.5, 10.5, 29.0], "elements": "O O O O Si O O Si O O O Si O O Si O O Si O O O O O O O O O O Si O Si O Si O O Si O Si O O O O Si O Si O O Si O O Si Si Si O O Si O O O O O Si Si O Si Si O Si Si Si O O O O O O O O O O Hf Hf Hf Hf Hf O Hf O O Hf Hf O O O O O O O O Hf O O O Hf Hf O Hf O O Hf Hf O Hf O O Hf O O O O O O Hf O O Hf Hf Hf O O Hf Hf Hf O Hf O O O O O O O O O O O Be O Yb O O Yb Yb O O O O Yb O Be O Yb Yb", "tags": "0100001010110000100011001011011001110111011010101010100011111110001101102121212122212111221212222211221212211112222121111221121121112222111112211111111111111111111", "positions_angstrom": [[1.927, 1.31, 7.8], [10.261, 0.504, 11.806], [3.949, 4.829, 6.029], [0.362, 1.265, 5.679], [1.901, 1.433, 6.167], [4.692, 8.739, 5.545], [4.03, 5.983, 11.078], [2.369, 4.428, 6.159], [8.985, 2.377, 13.722], [0.579, 6.617, 7.603], [8.265, 1.956, 11.126], [5.306, 6.633, 10.348], [9.398, 4.539, 7.38], [5.057, 4.369, 8.23], [8.849, 8.543, 6.224], [2.846, 0.21, 5.653], [0.76, 4.044, 16.234], [0.757, 1.27, 8.916], [10.086, 7.746, 5.503], [2.122, 8.178, 6.024], [9.966, 3.845, 11.828], [10.299, 7.903, 10.284], [7.41, 8.107, 5.592], [7.438, 3.297, 8.605], [5.544, 3.024, 10.486], [5.612, 6.641, 6.838], [5.157, 9.934, 10.209], [3.535, 8.446, 11.754], [5.364, 5.053, 6.799], [9.397, 6.716, 12.383], [4.973, 2.591, 11.932], [6.166, 9.104, 7.663], [8.04, 3.655, 7.128], [2.045, 4.005, 11.535], [0.253, 4.974, 9.709], [9.771, 9.046, 9.243], [9.86, 1.13, 8.112], [2.785, 3.083, 12.656], [6.104, 1.822, 12.777], [0.787, 2.397, 10.002], [2.357, 2.89, 5.605], [6.028, 7.67, 11.477], [8.751, 0.396, 11.322], [6.804, 4.389, 6.318], [0.656, 3.821, 10.77], [1.598, 4.3, 7.614], [6.781, 0.769, 14.918], [5.981, 8.136, 6.355], [7.813, 10.284, 12.524], [1.528, 5.65, 5.404], [6.561, 0.36, 13.4], [9.491, 1.085, 6.525], [6.16, 3.986, 9.369], [8.904, 10.156, 6.073], [3.611, 9.394, 7.851], [0.962, 7.053, 6.085], [4.308, 3.763, 12.898], [0.618, 10.063, 9.238], [8.584, 9.919, 10.006], [3.529, 1.805, 11.839], [6.448, 5.479, 10.094], [8.649, 3.049, 12.285], [5.02, 9.052, 11.622], [8.875, 8.168, 7.799], [4.966, 9.235, 8.742], [0.256, 5.11, 8.118], [4.843, 7.625, 9.199], [0.181, 7.484, 11.831], [3.306, 9.262, 6.251], [3.208, 6.879, 12.2], [5.378, 9.822, 12.972], [8.444, 2.309, 6.305], [2.493, 6.553, 23.534], [1.032, 3.304, 18.727], [2.489, 1.304, 23.537], [2.343, 9.023, 16.047], [5.991, 8.993, 23.592], [2.486, 0.582, 19.753], [4.238, 1.344, 21.582], [0.985, 8.478, 18.602], [9.491, 5.182, 22.062], [4.241, 2.597, 23.167], [0.742, 7.846, 23.164], [9.72, 4.038, 17.835], [7.74, 7.846, 23.164], [0.477, 0.14, 14.457], [0.522, 6.737, 19.483], [9.333, 7.916, 19.747], [7.74, 1.346, 21.582], [0.741, 2.596, 23.165], [0.572, 1.519, 19.429], [2.492, 8.994, 23.596], [1.849, 2.781, 13.88], [0.742, 4.067, 21.776], [0.737, 1.345, 21.58], [2.491, 3.745, 23.594], [9.49, 6.55, 23.534], [7.738, 6.596, 21.58], [3.897, 6.627, 13.636], [4.685, 6.183, 15.49], [5.989, 6.553, 23.534], [9.491, 3.742, 23.588], [8.818, 3.057, 16.307], [2.493, 10.432, 22.067], [2.445, 9.718, 17.857], [5.991, 1.304, 23.537], [5.991, 5.182, 22.063], [5.259, 7.838, 16.238], [9.485, 5.323, 19.958], [7.771, 6.619, 19.392], [4.41, 1.433, 19.322], [7.74, 9.319, 21.776], [5.991, 10.433, 22.067], [9.492, 8.99, 23.588], [5.992, 3.744, 23.591], [7.731, 1.187, 19.45], [4.239, 6.594, 21.577], [6.114, 7.831, 19.492], [7.798, 10.418, 17.94], [9.205, 2.531, 19.143], [6.01, 5.287, 19.887], [4.241, 4.067, 21.777], [4.24, 7.844, 23.164], [9.723, 8.734, 16.204], [6.328, 2.439, 18.785], [7.741, 2.597, 23.165], [9.483, 9.26, 18.176], [5.882, 4.226, 17.993], [4.241, 9.317, 21.778], [4.492, 5.724, 17.776], [0.77, 8.63, 15.002], [4.383, 6.784, 19.492], [9.492, 10.432, 22.065], [0.745, 9.318, 21.778], [2.491, 5.182, 22.064], [7.74, 4.069, 21.775], [0.598, 0.41, 17.76], [5.732, 4.251, 15.97], [5.945, 0.177, 19.967], [2.434, 5.784, 19.698], [9.543, 0.107, 19.942], [9.491, 1.3, 23.537], [0.74, 6.593, 21.58], [2.746, 5.642, 15.897], [4.269, 0.284, 17.735], [0.497, 8.724, 12.883], [0.304, 10.282, 12.977], [7.809, 5.149, 17.84], [7.475, 6.216, 12.688], [3.702, 8.419, 18.711], [0.311, 6.607, 15.038], [7.197, 2.896, 14.928], [8.794, 6.718, 16.074], [3.992, 3.203, 18.453], [1.614, 6.68, 11.962], [7.211, 6.348, 14.697], [7.931, 7.819, 17.693], [5.899, 9.133, 17.758], [7.478, 4.103, 12.695], [1.226, 5.457, 15.553], [10.495, 5.971, 17.708], [0.171, 2.218, 15.013], [2.507, 4.536, 17.748]]}, "structure_after_r2SCAN": {"cell_angstrom": [10.5, 10.5, 29.0], "elements": "O O O O Si O O Si O O O Si O O Si O O Si O O O O O O O O O O Si O Si O Si O O Si O Si O O O O Si O Si O O Si O O Si Si Si O O Si O O O O O Si Si O Si Si O Si Si Si O O O O O O O O O O Hf Hf Hf Hf Hf O Hf O O Hf Hf O O O O O O O O Hf O O O Hf Hf O Hf O O Hf Hf O Hf O O Hf O O O O O O Hf O O Hf Hf Hf O O Hf Hf Hf O Hf O O O O O O O O O O O Be O Yb O O Yb Yb O O O O Yb O Be O Yb Yb", "tags": "0100001010110000100011001011011001110111011010101010100011111110001101102121212122212111221212222211221212211112222121111221121121112222111112211111111111111111111", "positions_angstrom": [[1.927, 1.31, 7.8], [10.118, 0.393, 11.747], [3.949, 4.829, 6.029], [0.362, 1.265, 5.679], [1.901, 1.433, 6.167], [4.692, 8.739, 5.545], [3.89, 5.881, 10.916], [2.369, 4.428, 6.159], [8.818, 2.238, 13.596], [0.579, 6.617, 7.603], [8.125, 1.824, 11.005], [5.199, 6.567, 10.284], [9.398, 4.539, 7.38], [5.057, 4.369, 8.23], [8.849, 8.543, 6.224], [2.846, 0.21, 5.653], [0.462, 3.832, 16.082], [0.757, 1.27, 8.916], [10.086, 7.746, 5.503], [2.122, 8.178, 6.024], [9.782, 3.759, 11.709], [10.25, 7.822, 10.151], [7.41, 8.107, 5.592], [7.438, 3.297, 8.605], [5.424, 2.978, 10.435], [5.612, 6.641, 6.838], [5.091, 9.879, 10.235], [3.381, 8.322, 11.667], [5.364, 5.053, 6.799], [9.222, 6.581, 12.172], [4.808, 2.468, 11.842], [6.166, 9.104, 7.663], [8.04, 3.655, 7.128], [1.893, 3.965, 11.661], [0.241, 4.949, 9.704], [9.732, 9.012, 9.179], [9.86, 1.13, 8.112], [2.622, 2.897, 12.656], [5.936, 1.642, 12.624], [0.8, 2.376, 10.014], [2.357, 2.89, 5.605], [5.867, 7.567, 11.469], [8.615, 0.277, 11.242], [6.804, 4.389, 6.318], [0.572, 3.789, 10.781], [1.598, 4.3, 7.614], [6.635, 0.688, 14.812], [5.981, 8.136, 6.355], [7.653, 10.146, 12.421], [1.528, 5.65, 5.404], [6.412, 0.224, 13.314], [9.491, 1.085, 6.525], [6.131, 3.938, 9.372], [8.904, 10.156, 6.073], [3.611, 9.394, 7.851], [0.962, 7.053, 6.085], [4.164, 3.553, 12.927], [0.576, 10.044, 9.211], [8.498, 9.822, 9.917], [3.351, 1.716, 11.686], [6.386, 5.426, 10.122], [8.502, 2.913, 12.163], [4.866, 8.94, 11.606], [8.875, 8.168, 7.799], [4.966, 9.235, 8.742], [0.256, 5.11, 8.118], [4.833, 7.601, 9.146], [0.031, 7.35, 11.684], [3.306, 9.262, 6.251], [3.041, 6.738, 12.058], [5.213, 9.674, 12.977], [8.444, 2.309, 6.305], [2.136, 6.296, 23.304], [0.692, 3.05, 18.551], [2.132, 1.047, 23.306], [2.035, 8.734, 15.902], [5.633, 8.736, 23.362], [2.14, 0.317, 19.548], [3.88, 1.086, 21.352], [0.636, 8.26, 18.448], [9.134, 4.925, 21.832], [3.884, 2.34, 22.936], [0.385, 7.588, 22.934], [9.382, 3.805, 17.7], [7.382, 7.589, 22.934], [0.204, -0.092, 14.388], [0.181, 6.511, 19.282], [8.988, 7.656, 19.548], [7.383, 1.089, 21.351], [0.384, 2.338, 22.935], [0.223, 1.261, 19.217], [2.134, 8.737, 23.366], [1.674, 2.459, 13.833], [0.385, 3.81, 21.546], [0.38, 1.088, 21.35], [2.134, 3.488, 23.364], [9.132, 6.293, 23.304], [7.381, 6.339, 21.349], [3.702, 6.423, 13.485], [4.383, 5.903, 15.341], [5.632, 6.296, 23.304], [9.134, 3.484, 23.357], [8.528, 2.858, 16.164], [2.136, 10.175, 21.837], [2.108, 9.468, 17.691], [5.633, 1.047, 23.306], [5.633, 4.925, 21.833], [4.966, 7.547, 16.087], [9.147, 5.07, 19.748], [7.424, 6.371, 19.186], [4.072, 1.172, 19.11], [7.383, 9.062, 21.546], [5.634, 10.176, 21.836], [9.134, 8.733, 23.357], [5.634, 3.487, 23.361], [7.384, 0.938, 19.238], [3.881, 6.337, 21.347], [5.761, 7.548, 19.28], [7.457, 10.159, 17.753], [8.863, 2.267, 18.953], [5.656, 5.022, 19.687], [3.883, 3.81, 21.547], [3.883, 7.587, 22.934], [9.421, 8.477, 16.047], [5.976, 2.18, 18.602], [7.384, 2.34, 22.935], [9.131, 9.004, 17.986], [5.536, 3.968, 17.829], [3.884, 9.06, 21.547], [4.144, 5.45, 17.59], [0.471, 8.398, 14.855], [4.031, 6.528, 19.28], [9.135, 10.175, 21.834], [0.387, 9.061, 21.548], [2.134, 4.925, 21.834], [7.383, 3.812, 21.545], [0.28, 0.191, 17.538], [5.44, 4.023, 15.823], [5.6, -0.084, 19.746], [2.082, 5.53, 19.494], [9.196, -0.146, 19.724], [9.134, 1.043, 23.307], [0.383, 6.336, 21.35], [2.453, 5.371, 15.684], [3.922, 0.023, 17.539], [0.316, 8.566, 12.758], [0.119, 10.116, 12.895], [7.469, 4.891, 17.679], [7.312, 6.037, 12.526], [3.352, 8.158, 18.523], [0.026, 6.381, 14.866], [6.96, 2.821, 14.727], [8.528, 6.465, 15.929], [3.653, 2.93, 18.24], [1.456, 6.55, 11.805], [7.028, 6.032, 14.533], [7.599, 7.576, 17.511], [5.571, 8.874, 17.585], [7.289, 3.924, 12.548], [0.932, 5.229, 15.37], [10.147, 5.743, 17.523], [-0.071, 1.964, 14.952], [2.166, 4.279, 17.561]]}, "run_times": ["melt and quench of 2 cells with the learned potential PET-MAD, 64 runs (163 atoms): 3,358 to 9,322 s each on 4 vCPUs (AMD EPYC).", "r²SCAN relaxation in VASP, 128 runs (163 atoms): 1,114 to 22,033 s each on 16 vCPUs (AMD EPYC, Intel Xeon).", "HSE06 single point in VASP, 4 runs (163 atoms): 1,211 to 2,397 s each on 16 vCPUs (AMD EPYC, Intel Xeon)."]}